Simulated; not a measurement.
{"formula": "Ag3Rh(PO4)2", "space_group": "C2/m", "property": "band gap", "method": {"name": "HSE06, without phonons or spin–orbit coupling, but for the values that name the coupling", "program": "dft"}, "notes": ["If this gap lies between the filled and the empty d levels of Rh, excitations within that shell can absorb light far below it.", "HSE06's band edges were sought on its k-mesh, at points where the ground state's bands lie at or near their edges, and where its own levels pointed to a narrower gap. So a place that symmetry doesn't fix is usually taken from those bands, and is only rough.", "Coordinates of k are in the reciprocal axes of the conventional cell."], "values": {"band_gap_eV": 2.96, "gap_type": "indirect", "valence_top_at": "zone-boundary point k = (1, 0, 0)", "conduction_bottom_at": "Γ", "least_direct_gap_eV": 3.39, "least_direct_gap_at": "near k = (0.03, 0.44, 0.49)", "band_gap_with_spin_orbit_eV": 2.96}, "structure": {"cell": {"a": 8.481, "b": 5.378, "c": 7.307, "beta": 93.42}, "sites": [["Ag", "2a", 0, 0, 0], ["Ag", "4i", 0.3262, 0, 0.826], ["Rh", "2c", 0, 0, 0.5], ["P", "4i", 0.3409, 0, 0.3074], ["O", "4i", 0.238, 0, 0.4714], ["O", "4i", 0.2447, 0, 0.1229], ["O", "8j", 0.0481, 0.2673, 0.6936]], "relaxed_in": "r²SCAN", "starting_structure": "a guess, made by putting other elements into another crystal's structure, and relaxing or resizing it with learned potentials"}, "ground_state": {"method": "r²SCAN", "program": "dft", "energy_above_hull_meV_per_atom": 2, "band_gap_eV": 1.58, "magnetic_order": "none"}, "notes_on_the_results": {"notes": ["Spin–orbit coupling doesn't change the gap in r²SCAN on this structure, and so is taken not to change HSE06's."], "on_the_method": {"known_error": "In our tests on 13 compounds of Ru, Rh or Os without moments, to which it gave under 2.3 eV, HSE06's gap was always wider than the measured one, by 0.35 eV on average."}}, "run_times": {"this_property": ["HSE06 single point with band energies (14 atoms, 64 k-points, bands at 5 k-points): 30 s on 16 vCPUs (AMD EPYC).", "r²SCAN+SOC single point with band energies (14 atoms, 64 k-points, with a search for the band edges over many further k-points): 13 s on 16 vCPUs (AMD EPYC).", "Together these used 11 vCPU-minutes.", "Of these, the runs added for a study of the band edges with spin–orbit coupling (methods run: r²SCAN+SOC) used 3.5 vCPU-minutes.", "A calculation may also rest on runs that weren't added for it."]}}